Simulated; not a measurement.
{"material": "amorphous SiO₂/largely crystalline HfO₂ with an oxide layer of 75% Ti and 25% Ga", "family": "dipole layers between amorphous silica and largely crystalline hafnia", "design": {"dopant": "Ga", "codopant": "Ti", "share": 75}, "added_cations_1e14_per_cm2": {"Ga": 1.81, "Ti": 5.44}, "method": "Learned potentials made this structure. NEP89 quenched the two films, and PET-MAD relaxed them, and then, with every mass set to 25 u, melted the middle of the stack at 5000 K, held it at 3200 K for 4.5 ps, cooled it to 1400 K in 9 ps and then to 100 K, and relaxed it. r²SCAN at 500 eV (PAW, Γ point, dipole correction) then relaxed it for up to 12 steps, towards 0.12 eV/Å. Atoms tagged 0 stayed where the potentials put them, and those tagged 2 moved as one body. The undoped stacks' and crystalline oxides' values were calculated beforehand in the DFT code, with the same PAW files. A threshold shift is the vacuum step of a blank, which is the same stack with a layer of HfO₂, less this stack's.", "check_against_measurements": "This method missed its check: for six elements, differences between mean shifts were 0.32 V off, where 0.25 was allowed and predicting no change gives 0.44. That supports a large change's direction, and not its size. The other quantities are unchecked. No measured shift was compared for Ga. Measured with Ti alone, in other stacks: about +0.25 V for 1 nm of its oxide (Maeng et al., Applied Physics Letters 96, 082905, 2010).", "limits": "There is no silicon channel, gate metal or fixed charge, and the layer was put at the interface by hand. The potentials have no explicit long-range electrostatics. PET-MAD's energies favour large dipoles more than r²SCAN's do, so it probably exaggerates differences between layers. The slab's free faces can set its gap. The melt's height is fixed by an assumed volume for each oxide, which the added thickness mostly repeats.", "note": "This is one small glass. Its step scatters from glass to glass by 0.6 to 1.2 V, depending on the layer, so only the mean of many is a prediction. A state's shares are as the DFT code divides it among the atoms, and another division would give other shares.", "zero_of_the_shifts": "The blank only adds HfO₂ to HfO₂, which should shift nothing, yet its vacuum step lies 0.26 ± 0.05 V from that of the stack with no layer, for an unknown cause. So the zero of these shifts is unsure by about that much, and those from the blank were mostly more negative than the measured ones.", "threshold_shift_of_all_cells_V": {"mean": 0.003, "standard_error": 0.065, "cells": 126, "mean_from_the_stack_with_no_layer": 0.259}, "r2SCAN": {"vacuum_step_hafnia_less_silica_eV": -1.897, "slab_gap_eV": 3.29, "highest_filled_state_shares": {"O": 0.95, "Si": 0.0, "Hf": 0.03, "Ti": 0.02, "Ga": 0.0}, "lowest_empty_state_shares": {"O": 0.2, "Si": 0.0, "Hf": 0.01, "Ti": 0.79, "Ga": 0.0}, "threshold_shift_V": 0.795, "largest_force_left_eV_per_angstrom": 0.071, "dopants": {"Ga": {"effective_coordination_number": 3.83, "oxygen_bond_angstrom": 1.845, "share_of_its_oxygens_on_Si": 0.5, "share_of_its_oxygens_on_Hf": 0.17}, "Ti": {"effective_coordination_number": 4.34, "oxygen_bond_angstrom": 1.872, "share_of_its_oxygens_on_Si": 0.23, "share_of_its_oxygens_on_Hf": 0.59}}, "Si_O_Si_bridges": 43, "oxygens_on_one_Si": 11, "O_O_bonds": 0}, "structure_from_the_learned_potentials": {"cell_angstrom": [10.5, 10.5, 29.0], "elements": "O Si O Si O O Si Si O Si O Si O O O O Si O O O O Si Si O O O Si O O O O O Si O O O O Si O O O O Si O O Si Si Si O O O Si O O Si O O O O O O Si Si O O O O O Si Si Si Si O O O O O Hf O Hf O Hf O O O O Hf O O O Hf O O O Hf Hf O O O O O Hf O O O Hf O O O O O Hf Hf Hf Hf Hf Hf O O Hf O O O O Hf Hf O Hf O O Hf O Hf O O O O Hf Hf Hf O O O O O Ti O Ti Ga O Ti O O Ga O O Ti O O O O O O Ti O Ti O", "tags": "11000111100000111010100001100110101010001001010000001100100111111111110012121112111122121221121111122122122212211212212221221212222211112212121111111111111111111111111", "positions_angstrom": [[5.339, 6.65, 11.044], [6.662, 2.12, 12.429], [5.775, 4.204, 5.599], [0.482, 7.724, 6.242], [7.397, 4.171, 7.609], [2.921, 3.573, 9.935], [5.776, 10.264, 10.968], [3.864, 6.658, 11.721], [6.603, 3.677, 11.955], [7.151, 4.893, 6.162], [1.87, 5.605, 8.477], [2.647, 4.184, 8.488], [4.549, 8.046, 6.5], [10.038, 4.964, 7.474], [7.052, 2.692, 9.68], [7.288, 5.294, 10.012], [6.389, 6.568, 9.836], [0.224, 9.252, 5.698], [7.483, 7.756, 9.879], [6.677, 8.81, 7.613], [5.57, 1.244, 11.602], [1.114, 0.074, 6.15], [10.056, 5.0, 5.842], [2.691, 8.866, 8.403], [0.391, 0.531, 7.518], [1.018, 4.154, 11.652], [2.55, 3.749, 11.489], [0.072, 7.45, 7.818], [1.223, 1.496, 5.369], [10.3, 5.934, 10.03], [0.381, 1.335, 12.096], [8.544, 4.627, 5.338], [3.018, 9.127, 10.009], [0.797, 4.043, 5.362], [2.762, 2.235, 12.131], [3.434, 2.932, 5.653], [6.956, 10.296, 9.853], [5.918, 7.465, 7.131], [4.088, 4.281, 7.752], [10.306, 6.548, 5.36], [2.508, 8.235, 15.858], [8.363, 1.619, 7.704], [0.286, 5.98, 8.498], [8.169, 1.578, 12.096], [2.669, 10.062, 6.204], [7.532, 3.879, 10.662], [9.507, 0.617, 8.326], [7.537, 9.067, 8.958], [5.611, 6.534, 8.423], [2.092, 7.518, 6.19], [8.942, 9.605, 8.431], [4.738, 3.371, 6.556], [9.28, 9.806, 12.114], [9.69, 1.021, 9.895], [7.131, 2.637, 8.093], [1.788, 3.089, 7.616], [9.106, 3.818, 10.966], [5.706, 2.26, 7.326], [6.842, 6.506, 6.194], [3.714, 5.21, 17.96], [4.531, 9.673, 10.114], [9.469, 0.815, 11.489], [1.502, 7.944, 17.411], [4.269, 7.342, 13.161], [3.353, 5.126, 11.952], [2.921, 7.684, 10.845], [7.942, 7.755, 13.641], [2.141, 10.332, 10.707], [1.905, 0.789, 12.049], [10.174, 4.968, 11.348], [1.808, 2.898, 5.978], [3.081, 8.616, 6.838], [0.244, 7.938, 18.75], [1.966, 9.014, 23.658], [1.763, 2.742, 19.576], [5.466, 9.012, 23.654], [5.221, 7.787, 19.756], [0.199, 6.008, 19.314], [10.341, 0.252, 14.832], [3.717, 2.614, 23.22], [5.379, 2.596, 19.21], [3.409, 1.777, 19.664], [5.41, 9.022, 17.554], [0.575, 9.17, 16.813], [3.719, 4.084, 21.829], [7.218, 4.083, 21.838], [5.442, 4.144, 17.966], [1.975, 6.571, 23.603], [7.555, 0.414, 17.58], [0.216, 4.087, 21.842], [7.216, 2.61, 23.225], [8.148, 8.364, 19.296], [5.48, 0.148, 20.041], [8.966, 6.57, 23.61], [3.735, 6.388, 19.547], [10.327, 2.189, 19.466], [1.24, 5.637, 14.724], [6.452, 2.24, 13.996], [1.967, 5.526, 20.068], [1.97, 3.763, 23.65], [7.22, 1.358, 21.639], [7.289, 1.607, 15.615], [3.724, 6.612, 21.644], [0.208, 1.361, 21.644], [1.288, 6.289, 17.329], [5.469, 5.201, 22.126], [0.214, 9.332, 21.844], [7.219, 6.61, 21.648], [6.132, 9.343, 12.203], [3.715, 9.332, 21.838], [8.964, 3.761, 23.658], [8.64, 4.214, 17.165], [2.379, 4.828, 16.268], [3.718, 7.863, 23.231], [4.204, 9.424, 19.052], [0.216, 7.866, 23.238], [8.966, 5.202, 22.134], [2.479, 0.003, 19.997], [5.467, 1.318, 23.59], [7.216, 7.862, 23.234], [3.715, 1.357, 21.638], [8.385, 2.834, 19.086], [7.218, 9.33, 21.84], [5.468, 6.568, 23.604], [9.317, 9.451, 18.115], [0.215, 2.614, 23.228], [6.799, 3.225, 16.777], [5.467, 10.446, 22.121], [0.218, 6.613, 21.652], [8.964, 9.013, 23.662], [1.965, 10.449, 22.127], [5.464, 3.76, 23.651], [7.125, 6.767, 19.559], [1.289, 3.147, 15.973], [7.687, 10.268, 14.784], [8.863, 5.66, 20.032], [1.964, 1.322, 23.595], [8.964, 10.45, 22.128], [7.158, 1.29, 19.388], [1.969, 5.203, 22.128], [3.927, 5.591, 15.369], [8.962, 1.319, 23.601], [9.174, 5.492, 15.773], [5.427, 5.255, 19.937], [8.207, 8.55, 16.703], [1.332, 9.65, 14.881], [7.093, 5.475, 17.933], [8.958, 9.236, 13.815], [6.139, 8.017, 13.349], [5.588, 8.2, 15.112], [6.617, 9.312, 16.299], [0.018, 1.077, 17.835], [9.02, 0.38, 19.89], [3.921, 7.34, 15.052], [0.022, 8.208, 14.309], [2.816, 7.994, 18.489], [3.839, 1.343, 16.291], [9.129, 2.515, 15.966], [5.442, 0.618, 15.883], [2.14, 10.252, 13.303], [3.97, 3.106, 16.669], [3.735, 0.678, 17.968], [9.761, 5.771, 12.676], [10.15, 6.276, 14.403], [2.174, 0.691, 15.756], [0.369, 1.65, 16.075], [10.329, 4.202, 18.353]]}, "structure_after_r2SCAN": {"cell_angstrom": [10.5, 10.5, 29.0], "elements": "O Si O Si O O Si Si O Si O Si O O O O Si O O O O Si Si O O O Si O O O O O Si O O O O Si O O O O Si O O Si Si Si O O O Si O O Si O O O O O O Si Si O O O O O Si Si Si Si O O O O O Hf O Hf O Hf O O O O Hf O O O Hf O O O Hf Hf O O O O O Hf O O O Hf O O O O O Hf Hf Hf Hf Hf Hf O O Hf O O O O Hf Hf O Hf O O Hf O Hf O O O O Hf Hf Hf O O O O O Ti O Ti Ga O Ti O O Ga O O Ti O O O O O O Ti O Ti O", "tags": "11000111100000111010100001100110101010001001010000001100100111111111110012121112111122121221121111122122122212211212212221221212222211112212121111111111111111111111111", "positions_angstrom": [[5.344, 6.644, 11.053], [6.649, 2.095, 12.416], [5.775, 4.204, 5.599], [0.482, 7.724, 6.242], [7.397, 4.171, 7.609], [2.898, 3.526, 9.918], [5.746, 10.257, 10.966], [3.842, 6.606, 11.684], [6.634, 3.659, 11.966], [7.151, 4.893, 6.162], [1.87, 5.605, 8.477], [2.647, 4.184, 8.488], [4.549, 8.046, 6.5], [10.038, 4.964, 7.474], [7.04, 2.69, 9.676], [7.291, 5.286, 10.029], [6.393, 6.557, 9.835], [0.224, 9.252, 5.698], [7.483, 7.748, 9.87], [6.677, 8.81, 7.613], [5.549, 1.253, 11.565], [1.114, 0.074, 6.15], [10.056, 5.0, 5.842], [2.691, 8.866, 8.403], [0.391, 0.531, 7.518], [1.016, 4.139, 11.657], [2.534, 3.695, 11.472], [0.072, 7.45, 7.818], [1.223, 1.496, 5.369], [10.303, 5.918, 10.031], [0.346, 1.273, 12.12], [8.544, 4.627, 5.338], [3.002, 9.097, 10.005], [0.797, 4.043, 5.362], [2.722, 2.18, 12.119], [3.434, 2.932, 5.653], [6.939, 10.276, 9.864], [5.918, 7.465, 7.131], [4.088, 4.281, 7.752], [10.306, 6.548, 5.36], [2.42, 8.123, 15.824], [8.363, 1.619, 7.704], [0.286, 5.98, 8.498], [8.152, 1.539, 12.103], [2.669, 10.062, 6.204], [7.541, 3.864, 10.659], [9.507, 0.617, 8.326], [7.537, 9.067, 8.958], [5.611, 6.534, 8.423], [2.092, 7.518, 6.19], [8.942, 9.605, 8.431], [4.738, 3.371, 6.556], [9.233, 9.748, 12.081], [9.68, 1.007, 9.901], [7.131, 2.637, 8.093], [1.788, 3.089, 7.616], [9.118, 3.778, 10.93], [5.706, 2.26, 7.326], [6.842, 6.506, 6.194], [3.641, 5.142, 17.92], [4.508, 9.654, 10.118], [9.441, 0.764, 11.487], [1.398, 7.838, 17.387], [4.194, 7.288, 13.137], [3.368, 5.065, 11.911], [2.91, 7.636, 10.806], [7.841, 7.691, 13.568], [2.104, 10.277, 10.716], [1.868, 0.731, 12.052], [10.167, 4.936, 11.33], [1.808, 2.898, 5.978], [3.081, 8.616, 6.838], [0.129, 7.831, 18.717], [1.849, 8.939, 23.636], [1.652, 2.645, 19.557], [5.349, 8.937, 23.632], [5.114, 7.69, 19.714], [0.096, 5.903, 19.281], [10.27, 0.16, 14.81], [3.6, 2.539, 23.198], [5.282, 2.5, 19.183], [3.302, 1.688, 19.634], [5.314, 8.952, 17.519], [0.493, 9.076, 16.792], [3.602, 4.009, 21.807], [7.101, 4.008, 21.816], [5.36, 4.055, 17.947], [1.858, 6.496, 23.58], [7.456, 0.317, 17.549], [0.099, 4.012, 21.819], [7.099, 2.535, 23.202], [8.041, 8.27, 19.264], [5.366, 0.053, 20.019], [8.849, 6.495, 23.587], [3.629, 6.291, 19.52], [10.211, 2.1, 19.437], [1.188, 5.549, 14.692], [6.393, 2.175, 13.979], [1.858, 5.44, 20.043], [1.853, 3.688, 23.628], [7.103, 1.282, 21.616], [7.195, 1.512, 15.598], [3.608, 6.537, 21.621], [0.092, 1.286, 21.621], [1.192, 6.183, 17.3], [5.352, 5.126, 22.104], [0.097, 9.257, 21.822], [7.102, 6.535, 21.625], [6.062, 9.361, 12.233], [3.598, 9.257, 21.815], [8.847, 3.686, 23.636], [8.539, 4.115, 17.112], [2.307, 4.729, 16.239], [3.601, 7.788, 23.208], [4.1, 9.33, 19.018], [0.099, 7.79, 23.215], [8.849, 5.127, 22.111], [2.377, -0.083, 19.97], [5.351, 1.243, 23.568], [7.1, 7.787, 23.212], [3.598, 1.282, 21.616], [8.263, 2.734, 19.049], [7.102, 9.254, 21.817], [5.351, 6.493, 23.581], [9.218, 9.356, 18.088], [0.098, 2.539, 23.206], [6.697, 3.139, 16.736], [5.35, 10.371, 22.098], [0.101, 6.538, 21.63], [8.847, 8.938, 23.64], [1.848, 10.374, 22.104], [5.347, 3.685, 23.628], [7.024, 6.675, 19.538], [1.216, 3.039, 15.946], [7.615, 10.174, 14.772], [8.76, 5.583, 20.017], [1.848, 1.247, 23.572], [8.848, 10.375, 22.105], [7.047, 1.189, 19.36], [1.852, 5.128, 22.106], [3.856, 5.478, 15.338], [8.846, 1.244, 23.579], [9.094, 5.389, 15.727], [5.32, 5.161, 19.92], [8.134, 8.452, 16.671], [1.263, 9.551, 14.861], [7.009, 5.38, 17.914], [8.87, 9.146, 13.771], [6.044, 7.974, 13.308], [5.513, 8.096, 15.09], [6.535, 9.208, 16.268], [-0.082, 0.987, 17.816], [8.905, 0.292, 19.873], [3.846, 7.23, 15.02], [-0.075, 8.123, 14.291], [2.705, 7.902, 18.47], [3.745, 1.247, 16.272], [9.036, 2.408, 15.951], [5.345, 0.53, 15.852], [2.099, 10.188, 13.305], [3.87, 3.009, 16.66], [3.662, 0.59, 17.951], [9.712, 5.723, 12.655], [10.098, 6.188, 14.387], [2.08, 0.57, 15.771], [0.273, 1.552, 16.05], [10.212, 4.098, 18.326]]}, "run_times": ["melt and quench of 2 cells with the learned potential PET-MAD, 64 runs (167 atoms): 2,525 to 5,817 s each on 4 vCPUs (AMD EPYC, Intel Xeon).", "r²SCAN relaxation, 128 runs (167 atoms): 104 to 1,191 s each on 16 vCPUs (AMD EPYC, Intel Xeon).", "HSE06 single point, 4 runs (167 atoms): 773 to 1,158 s each on 16 vCPUs (Intel Xeon)."]}